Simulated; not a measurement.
{"formula": "MgScAlO4", "space_group": "R3m", "property": "electronic permittivity and Born charges", "method": {"name": "HSE06 perturbation theory, with the ions held, on the structure from r²SCAN", "program": "dft", "known_error": "In our tests of HSE06 on 19 crystals without moments, the electronic permittivity was typically 2% from the measured one, and at worst 35% too low."}, "notes": ["The indices and the reflectance, at normal incidence, hold well below the gap and above the vibrations, and the polarisability is by Clausius and Mossotti's relation. A single permittivity is a mean over directions, and the single index and the reflectance follow from the mean electronic permittivity. The principal indices are listed lowest first, and the birefringence is their spread.", "Tensors have x along a and y in the plane of a and b, and a Born tensor is that of the atom at its site's listed position, with a row for each direction of the field. An element's sites are numbered in the structure's order.", "The structure's stability wasn't tested in HSE06.", "The remaining notes are on the crystal's structure and ground state.", "The gap in r²SCAN is typically 20 to 30% too narrow, by our tests."], "structure": {"cell": {"a": 3.241, "c": 24.816}, "sites": [["Mg", "3a", 0, 0, 0], ["Sc", "3a", 0, 0, 0.2125], ["Al", "3a", 0, 0, 0.4301], ["O", "3a", 0, 0, 0.0959], ["O", "3a", 0, 0, 0.355], ["O", "3a", 0, 0, 0.5046], ["O", "3a", 0, 0, 0.9203]], "relaxed_in": "r²SCAN", "starting_structure": "a calculated one from the Materials Project"}, "values": {"electronic_permittivity": 3.25, "refractive_index": 1.8, "principal_refractive_indices": [1.745, 1.832, 1.832], "birefringence": 0.087, "reflectance_below_the_gap": 0.082, "electronic_polarisability_Å3_per_formula_unit": 7.7, "electronic_permittivity_tensor": [[3.36, 0, 0], [0, 3.36, 0], [0, 0, 3.05]], "born_charges_e": [{"site": "Mg", "mean": 1.98, "tensor": [[1.79, 0, 0], [0, 1.79, 0], [0, 0, 2.35]]}, {"site": "Sc", "mean": 3.6, "tensor": [[4.07, 0, 0], [0, 4.07, 0], [0, 0, 2.67]]}, {"site": "Al", "mean": 2.85, "tensor": [[2.71, 0, 0], [0, 2.71, 0], [0, 0, 3.13]]}, {"site": "O1", "mean": -1.99, "tensor": [[-2.08, 0, 0], [0, -2.08, 0], [0, 0, -1.83]]}, {"site": "O2", "mean": -1.9, "tensor": [[-1.73, 0, 0], [0, -1.73, 0], [0, 0, -2.23]]}, {"site": "O3", "mean": -2.25, "tensor": [[-2.32, 0, 0], [0, -2.32, 0], [0, 0, -2.1]]}, {"site": "O4", "mean": -2.29, "tensor": [[-2.44, 0, 0], [0, -2.44, 0], [0, 0, -1.99]]}]}, "measured": ["Measured on MgScAlO4 (R-3m): refractive index 1.8148 (at 1690 nm, in the basal plane, Mueller-matrix ellipsometry).", "Measured on ScAlMgO4 (YbFe2O4 type, R-3m): refractive index 1.8237 (single crystal, at 900 nm, in the basal plane, variable angle spectroscopic ellipsometry)."], "ground_state": {"method": "r²SCAN", "program": "dft", "energy_above_hull_meV_per_atom": 54, "magnetic_order": "none"}, "run_times": {"this_property": ["HSE06 single point (7 atoms, 49 k-points): 3 s on 16 vCPUs (AMD EPYC).", "HSE06 DFPT permittivity and Born charges with their ground state (7 atoms, 49 k-points, further k-points of its own for the field's response): 22 s on 16 vCPUs (Intel Xeon).", "Together these used 6.7 vCPU-minutes."]}}